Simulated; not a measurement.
{"formula": "TaPt3", "space_group": "P2_1/m", "property": "relaxed structure and ground state", "method": {"name": "PBE0", "program": "dft", "in_general": "The crystal is relaxed with density functional theory in a plane-wave PAW code, using PBE0, a hybrid functional with a quarter of exact exchange, with spin. DFT starts from a learned potential's guess (PET-MAD or PET-OMat) where that lies near the starting structure, and from the starting structure too where the guess goes far. A few collinear magnetic orders are tried wherever a moment survives, and the relaxation keeps the starting symmetry unless such an order lowers it. All this is at 0 K, for perfectly ordered crystals, without zero-point energy, spin–orbit coupling, a Hubbard U or long-range dispersion forces. Here r²SCAN relaxes each crystal first and searches its magnetic orders. PBE0 then relaxes it again on a coarser k-mesh, and its energy is corrected to the usual mesh by the change that r²SCAN shows between the two. In HSE06, where we tested it, that leaves an error of about 2 meV per atom in an insulator, and up to 20 in a metal. Where both functionals give a crystal no moments and a gap of over 0.15 eV, and r²SCAN shows that the coarser mesh displaces its structure, that is corrected in the same way."}, "notes": ["PBE0 began from r²SCAN's result, and ran on a coarser k-mesh. Its energy is corrected to the usual mesh by the change that r²SCAN shows between the two, which in a metal leaves it uncertain by 5 to 20 meV per atom."], "values": {"volume_Å3_per_atom": 15.49, "density_g_per_cm3": 20.53, "formation_energy_eV_per_atom": -0.886, "band_gap_eV": 0.0, "magnetic_order": "none"}, "structure": {"cell": {"a": 4.89, "b": 5.548, "c": 9.3, "beta": 100.76}, "sites": [["Ta", "2e", 0.1194, 0.25, 0.3775], ["Ta", "2e", 0.2877, 0.25, 0.8731], ["Pt", "2e", 0.7081, 0.25, 0.1296], ["Pt", "2e", 0.894, 0.25, 0.6245], ["Pt", "4f", 0.209, 0.0012, 0.1224], ["Pt", "4f", 0.3808, -0.0019, 0.6255]], "relaxed_in": "PBE0", "starting_structure": "a measured one from the Crystallography Open Database", "before_relaxation": {"space_group": "P2_1/m", "cell": {"a": 4.869, "b": 5.537, "c": 9.267, "beta": 100.59}, "sites": [["Ta", "2e", 0.125, 0.25, 0.375], ["Ta", "2e", 0.2917, 0.25, 0.875], ["Pt", "2e", 0.7083, 0.25, 0.125], ["Pt", "2e", 0.875, 0.25, 0.625], ["Pt", "4f", 0.2083, 0, 0.125], ["Pt", "4f", 0.375, 0, 0.625]]}}, "measured": ["Measured at an unlisted temperature: a = 4.869 Å, b = 5.537 Å, c = 9.267 Å and β = 100.59° (Transactions of the Metallurgical Society of AIME 233, 855, 1965; COD 1523695). The relaxed volume is 0.9% larger. In the measured cell, the relaxed fractional coordinates put every atom within 0.10 Å of its measured place."], "notes_on_the_results": {"notes": ["Relaxed TaPt₃: space group P2_1/m, 16 atoms in the primitive cell, 15.49 Å³ per atom, 20.53 g/cm³", "Neighbours: Ta1 has 12 Pt at 2.73 to 2.85 Å [anticuboctahedron]. Ta2 has 12 Pt at 2.72 to 2.84 Å [cuboctahedron]. Pt1 has 4 Ta (1 at 2.76, 2 at 2.77 and 1 at 2.84 Å) and 8 Pt (2 at 2.76, 2 at 2.79 and 4 at 2.82 Å) [cuboctahedron]. Pt2 has 4 Ta (1 at 2.72, 1 at 2.73 and 2 at 2.77 Å) and 8 Pt at 2.76 to 2.87 Å [anticuboctahedron]. Pt3 has 8 Pt at 2.76 to 2.86 Å and 4 Ta at 2.79 to 2.85 Å [cuboctahedron]. Pt4 has 8 Pt at 2.75 to 2.87 Å and 4 Ta (1 at 2.79, 2 at 2.80 and 1 at 2.81 Å) [anticuboctahedron]. The shortest Ta–Ta distance is 3.90 Å.", "Formation energy: −0.886 eV per atom, from bcc Ta (space group Im-3m) and fcc Pt (space group Fm-3m, ferromagnetic in the lowest state that our search found in PBE0, unlike the real metal).", "Magnetism: no moments. No lower state with moments came from a search in r²SCAN, or from a start with high spins in PBE0.", "r²SCAN had relaxed the crystal to 15.60 Å³ per atom.", "Band gap (PBE0): none, so it is a metal."]}, "run_times": {"this_calculation": ["The learned potential PET-MAD, first guess at the structure, which DFT may not use (16 atoms): 11 s on 4 vCPUs (AMD EPYC).", "r²SCAN single point, 6 runs (16 atoms): from 15 s (60 k-points) to 59 s (405 k-points) on 4 vCPUs, summing to 3.6 min.", "r²SCAN single point (16 atoms, 405 k-points): 13 s on 16 vCPUs (AMD EPYC).", "r²SCAN relaxation (16 atoms, 168 k-points, 5 steps): 72 s on 4 vCPUs (Intel Xeon 6975P-C).", "r²SCAN relaxation (16 atoms, 405 k-points, 5 steps): 4 s on one H100 GPU.", "PBE0 single point (16 atoms, 60 k-points): 2.8 min on 16 vCPUs (AMD EPYC).", "PBE0 single point, 2 runs (16 atoms, 60 k-points, spin-polarised): 4.6 to 11 min each on 32 vCPUs.", "PBE0 relaxation (16 atoms, 60 k-points, 5 steps): 13 min on 16 vCPUs (AMD EPYC).", "Together these used 13 vCPU-hours and 4 s of an H100."]}}